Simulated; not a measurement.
{"conductor": "Ru (hcp)", "grain_boundary": "asymmetric 70° boundary (10 -6 -4 1)/(8 -6 -2 -9)", "guest": "O", "series": ["O at the asymmetric 70° boundary (10 -6 -4 1)/(8 -6 -2 -9) of Ru (hcp)", "7.94 guests per nm² at the asymmetric 70° boundary (10 -6 -4 1)/(8 -6 -2 -9) of Ru (hcp)"], "method_of_the_energies": "Plane-wave PAW DFT in our DFT code, at 0 K, without vibrations or spin–orbit coupling. The periodic cell has 252 atoms, and two boundaries about 17 Å apart, which an inversion makes alike. r²SCAN relaxed its atoms (to 0.015 eV/Å, on a coarser mesh, and without the program's test for saddles) and its third vector. The energies are single points on a mesh of 20 k-points in the whole zone, in a single layer along the normal, with a Gaussian smearing of 0.15 eV extrapolated to none, and with the search for lower electronic states on. Those in PBEsol and RPBE are on r²SCAN's structures, scaled evenly to each method's own bulk volume. The plane waves fade out smoothly around 540 eV in r²SCAN, 510 eV in PBEsol and 510 eV in RPBE. The segregation energy is the mean cost of moving a guest to the boundary from the perfect crystal, so a negative one favours the boundary. In the perfect crystal the guest has the lowest of 3 forms that r²SCAN relaxed, in holes that a learned potential proposed or in an atom's place. That cell is fixed, and has 144 sites and 66 k-points. Any of the host's atoms that are gained or lost count at the bulk's energy. The clean boundary has the same cutoffs and k-points.", "method_of_the_resistance": "Landauer transmission at zero bias between two semi-infinite perfect crystals, from plane-wave PAW DFT in our DFT code, in r²SCAN, PBEsol and LAK (the meta-GGA of Lebeda, Aschebrock and Kümmel), all on one structure. The junction's potential comes from a slab of 351 atoms, with about 15 Å or more of each crystal, k-points that span 38 Å or more, a Gaussian smearing of 0.1 eV and no search for lower electronic states. Each crystal's potential comes from a bulk run of its own. The plane waves fade out smoothly around 540 eV in r²SCAN, 510 eV in PBEsol and 570 eV in LAK. The conductance per area, G, is averaged over the electrons' energies at 300 K, with the atoms at rest, and is summed over 52 inequivalent k-points in r²SCAN, on a fixed mesh of 10×10. With G₁ and G₂ the perfect crystals' ballistic conductances, the specific resistance is 1/G − (1/G₁ + 1/G₂)/2, a formula that takes the arriving electrons' directions to be randomised. 1 fΩ m² is 10⁻¹⁵ Ω m². The junction is one boundary of the periodic cell, cut midway to the next on each side, and not relaxed again. The program's second, refined self-consistent run was left out.", "structure_found_by": "The clean boundary is the lowest that r²SCAN relaxed after a search on learned potentials. Each of its repeats was given 8 guests. 2 independent searches, and one more from their best, made 4,547 trials on the learned NEP89 and PET-MAD-XS, many with annealing, that varied the guests' places and the host's atoms. The learned PET-MAD ranked the best, and another learned potential annealed the lowest again. r²SCAN relaxed 11 candidates, and this is the lowest that ended soundly, as the relaxation's mesh ranked them. No larger repeat was tried, and the search kept the boundary to a layer about 10 Å thick. The host could rebuild, so the added resistance includes any change of the host's own form, and the segregation energy any gain that the clean boundary's search had missed.", "tests": "For three lone O and C atoms at such boundaries in Ru and Cu, finer meshes at the boundary changed the segregation energy by at most 0.025 eV (2.5%). A finer sum over k-points, with 15 Å of each crystal in place of 11, changed the added resistance by at most 3% of itself. Thicker grains weren't tested with a guest. Without one, grains about 1.7 times as thick changed the resistance by 7% in MoSi2, by 4% in Cu and by under 2% in seven other conductors. On 15 ordered grain boundaries in 11 conductors, 25 Å of each crystal in the slab changed the resistance by at most 0.5%. As a second code, SIESTA with TBtrans repeated 21 of our smaller general boundaries and faults in PBEsol, on the same structures and by the same formula. Of those, 9 had guests, and all were drawn at random. Our DFT code's whole resistance differed from SIESTA's by a median 0.9%, and by at most 19%.", "lab_check": "We found no usable measurement of what a known amount of an impurity adds to a boundary's resistance. On elemental metals' clean boundaries this method missed its lab check, as in earlier studies, since real polycrystals resisted up to several times as much. These energies haven't been compared with measurements.", "geometry": {"chosen": "At random, from the boundaries with unlike planes on the two sides that fit a small periodic cell, are turned by over 15° and lie over 10° from a symmetric one. It stands for a general boundary, but isn't a draw from a real film's.", "lower grain": {"plane": "(10 -6 -4 1)", "along_x": "[0 -1 1 -2]"}, "upper grain": {"plane": "(8 -6 -2 -9)", "along_x": "[-2 -5 7 0]"}, "disorientation_deg": 70, "that_smallest_equivalent_rotation's_axis_from_the_boundary's_normal_deg": 36, "largest_strain_of_either_grain_in_the_plane_percent": 0.14, "r²SCAN_lattice_constants_A": [2.704, 2.704, 4.262]}, "doubts": ["Some of these results are doubtful; see the notes after them."], "guests_per_nm2": 7.94, "segregation_energy_eV": {"r²SCAN": -2.72, "PBEsol": -2.78, "RPBE": -2.58}, "resistance": {"r²SCAN": {"specific_resistance_fOhm_m2": 0.944, "conductance_per_fOhm_m2": 0.6337, "perfect_crystal's_ballistic_conductance_per_fOhm_m2": {"lower grain": 1.48, "upper grain": 1.69}, "percent_of_channels_reflected": {"lower grain": 57.3, "upper grain": 62.4}, "percent_that_must_reflect_for_want_of_a_channel_at_the_same_wavevector_of_this_cell": {"lower grain": 0.0, "upper grain": 12.0}, "change_in_the_resistance_on_every_other_k_point_percent": 0.7}, "PBEsol": {"specific_resistance_fOhm_m2": 0.926, "conductance_per_fOhm_m2": 0.6397, "perfect_crystal's_ballistic_conductance_per_fOhm_m2": {"lower grain": 1.48, "upper grain": 1.68}, "percent_of_channels_reflected": {"lower grain": 56.6, "upper grain": 61.9}, "percent_that_must_reflect_for_want_of_a_channel_at_the_same_wavevector_of_this_cell": {"lower grain": 0.0, "upper grain": 13.0}, "change_in_the_resistance_on_every_other_k_point_percent": 0.4}, "LAK": {"specific_resistance_fOhm_m2": 0.969, "conductance_per_fOhm_m2": 0.6241, "perfect_crystal's_ballistic_conductance_per_fOhm_m2": {"lower grain": 1.48, "upper grain": 1.69}, "percent_of_channels_reflected": {"lower grain": 58.0, "upper grain": 63.0}, "percent_that_must_reflect_for_want_of_a_channel_at_the_same_wavevector_of_this_cell": {"lower grain": 0.0, "upper grain": 12.0}, "change_in_the_resistance_on_every_other_k_point_percent": 0.7}}, "its_range_across_methods_as_percent_of_their_mean": 4.5, "resistivity_that_one_such_boundary_across_a_line_every_10_nm_would_add_uOhm_cm": {"r²SCAN": 9.44, "PBEsol": 9.26, "LAK": 9.69}, "the_clean_boundary": {"r²SCAN_energy_J_m2": 2.21, "specific_resistance_fOhm_m2": {"r²SCAN": 0.76, "PBEsol": 0.763, "LAK": 0.765}}, "added_resistance": {"fOhm_m2": {"r²SCAN": 0.185, "PBEsol": 0.164, "LAK": 0.204}, "as_percent_of_the_clean": {"r²SCAN": 24.3, "PBEsol": 21.5, "LAK": 26.7}, "agreement": "Every method has the resistance rise.", "fOhm_m2_on_every_other_k_point": {"r²SCAN": 0.189, "PBEsol": 0.167, "LAK": 0.208}}, "the_boundary": {"about": "In r²SCAN, against the perfect crystal with as many atoms. An atom is disturbed if its dozen or so nearest neighbours lie, as a root mean square, over 0.26 Å from their places on either side. Those counts, the distances and the holes are of the host's atoms alone. A guest's neighbours reach to 1.25 times its shortest bond to another element, allowing for the atoms' sizes.", "guests": [{"height_over_the_boundary's_plane_A": -0.2, "neighbours_A": [["Ru", 1.99], ["Ru", 2.05], ["Ru", 2.12], ["Ru", 2.14]], "Voronoi_volume_A3": 12.6, "Bader_charge_e": -1.01}, {"height_over_the_boundary's_plane_A": -0.2, "neighbours_A": [["Ru", 1.98], ["Ru", 1.99], ["Ru", 2.0]], "Voronoi_volume_A3": 11.3, "Bader_charge_e": -0.97}, {"height_over_the_boundary's_plane_A": -0.7, "neighbours_A": [["Ru", 2.07], ["Ru", 2.08], ["Ru", 2.09], ["Ru", 2.11], ["Ru", 2.5]], "Voronoi_volume_A3": 11.7, "Bader_charge_e": -0.98}, {"height_over_the_boundary's_plane_A": -0.5, "neighbours_A": [["Ru", 2.07], ["Ru", 2.1], ["Ru", 2.13], ["Ru", 2.19]], "Voronoi_volume_A3": 12.5, "Bader_charge_e": -0.97}, {"height_over_the_boundary's_plane_A": 0.0, "neighbours_A": [["Ru", 2.02], ["Ru", 2.08], ["Ru", 2.12], ["Ru", 2.17]], "Voronoi_volume_A3": 11.6, "Bader_charge_e": -0.95}, {"height_over_the_boundary's_plane_A": 1.1, "neighbours_A": [["Ru", 1.99], ["Ru", 1.99], ["Ru", 2.05], ["Ru", 2.08]], "Voronoi_volume_A3": 10.7, "Bader_charge_e": -0.96}, {"height_over_the_boundary's_plane_A": 0.2, "neighbours_A": [["Ru", 2.03], ["Ru", 2.04], ["Ru", 2.05], ["Ru", 2.09]], "Voronoi_volume_A3": 11.6, "Bader_charge_e": -0.97}, {"height_over_the_boundary's_plane_A": 1.0, "neighbours_A": [["Ru", 1.99], ["Ru", 2.04], ["Ru", 2.07], ["Ru", 2.1]], "Voronoi_volume_A3": 11.4, "Bader_charge_e": -0.97}], "the_guest_in_the_bulk": {"sort": "an added atom", "neighbours_A": [["Ru", 1.88], ["Ru", 1.91], ["Ru", 1.91], ["Ru", 1.91]], "Voronoi_volume_A3": 9.9, "Bader_charge_e": -0.98}, "with_the_guests": {"repeat's_area_A2": 100.7, "excess_volume_A3_per_A2": 0.82, "disturbed_atoms_per_nm2": 34.7, "thickness_of_their_layer_A": 6.2, "change_in_pairs_within_3.24_A_per_nm2": {"Ru–Ru": -32.8}, "shortest_distances_A": {"Ru–Ru": {"here": 2.49, "in_the_bulk": 2.64}}, "roomiest_hole's_distance_to_its_atoms_A": {"here": 2.38, "in_the_bulk": 1.89}}, "clean": {"repeat's_area_A2": 100.7, "excess_volume_A3_per_A2": 0.29, "disturbed_atoms_per_nm2": 38.7, "thickness_of_their_layer_A": 6.9, "change_in_pairs_within_3.24_A_per_nm2": {"Ru–Ru": -16.9}, "shortest_distances_A": {"Ru–Ru": {"here": 2.39, "in_the_bulk": 2.64}}, "roomiest_hole's_distance_to_its_atoms_A": {"here": 2.11, "in_the_bulk": 1.89}}}, "structure": {"repeat_in_the_plane_A": [[9.7382, 0.0, 0.0], [4.1066, 10.3436, 0.0]], "lower_crystal": {"fills_the_heights_below_A": -0.134, "vectors_A": [[-9.7382, 0.0, 0.0], [-4.1066, -10.3436, 0.0], [-3.7427, -2.0334, 0.2681]], "atoms_A": [["Ru", 5.054, 1.687, -1.586], ["Ru", 3.558, 0.169, -0.022]]}, "atoms_between_A": [["Ru", 3.561, 0.172, -0.023], ["Ru", 10.284, 10.172, 0.023], ["Ru", 3.923, 8.48, 0.233], ["Ru", 6.544, 8.138, 0.282], ["Ru", 9.914, 6.443, 0.507], ["Ru", 2.799, 6.108, 0.555], ["Ru", 6.173, 4.418, 0.785], ["Ru", 8.796, 4.076, 0.829], ["Ru", 2.434, 2.378, 1.05], ["Ru", 5.058, 2.04, 1.088], ["Ru", 8.422, 0.343, 1.314], ["Ru", 1.306, 0.006, 1.371], ["Ru", 8.782, 8.665, 1.602], ["Ru", 11.417, 8.31, 1.615], ["Ru", 5.046, 6.632, 1.872], ["Ru", 7.672, 6.28, 1.908], ["Ru", 11.047, 4.596, 2.121], ["Ru", 3.917, 4.252, 2.164], ["Ru", 7.31, 2.554, 2.391], ["Ru", 9.933, 2.209, 2.428], ["Ru", 3.558, 0.54, 2.667], ["Ru", 6.186, 0.189, 2.708], ["Ru", 3.918, 8.835, 2.944], ["Ru", 6.528, 8.506, 2.979], ["Ru", 9.915, 6.799, 3.207], ["Ru", 2.799, 6.469, 3.248], ["Ru", 6.18, 4.76, 3.46], ["Ru", 8.806, 4.422, 3.493], ["Ru", 5.051, 2.414, 3.731], ["Ru", 2.423, 2.719, 3.771], ["Ru", 8.434, 0.684, 4.014], ["Ru", 1.337, 0.349, 4.051], ["Ru", 8.768, 8.97, 4.228], ["Ru", 11.397, 8.675, 4.287], ["Ru", 5.053, 6.962, 4.497], ["Ru", 7.653, 6.632, 4.521], ["Ru", 3.953, 4.583, 4.823], ["Ru", 11.058, 4.97, 4.86], ["Ru", 7.304, 2.928, 5.081], ["Ru", 9.896, 2.6, 5.111], ["Ru", 3.556, 0.89, 5.276], ["Ru", 6.192, 0.487, 5.333], ["Ru", 3.9, 9.204, 5.617], ["Ru", 6.567, 8.706, 5.687], ["Ru", 9.909, 7.141, 5.822], ["Ru", 2.799, 6.865, 5.97], ["Ru", 8.819, 4.773, 6.144], ["Ru", 6.249, 5.208, 6.241], ["Ru", 5.05, 2.823, 6.361], ["Ru", 2.404, 3.139, 6.463], ["Ru", 8.465, 0.975, 6.673], ["Ru", 1.316, 0.835, 6.763], ["Ru", 11.256, 8.999, 6.842], ["O", 4.893, 0.826, 6.912], ["O", 6.477, 7.202, 7.112], ["Ru", 3.9, 4.952, 7.345], ["O", 6.694, 9.787, 7.356], ["O", 9.353, 8.487, 7.389], ["O", 4.073, 9.933, 7.603], ["Ru", 10.947, 5.352, 7.66], ["Ru", 9.876, 2.96, 7.705], ["O", 3.779, 6.928, 7.815], ["Ru", 7.167, 3.013, 7.856], ["O", 7.539, 1.184, 8.551], ["Ru", 7.977, 7.653, 8.555], ["Ru", 8.337, 5.138, 8.586], ["Ru", 9.019, 10.109, 8.715], ["O", 11.878, 8.808, 8.726], ["Ru", 4.51, 2.432, 8.784], ["Ru", 5.44, 7.332, 8.933], ["Ru", 5.737, 4.768, 9.061], ["Ru", 1.94, 2.036, 9.2], ["Ru", 6.494, 9.762, 9.343], ["Ru", 12.355, 6.973, 9.498], ["Ru", 3.015, 4.396, 9.608], ["Ru", 3.888, 9.392, 9.697], ["Ru", 9.076, 1.694, 9.796], ["Ru", 10.204, 4.023, 10.076], ["Ru", 9.796, 6.616, 10.076], ["Ru", 6.381, 1.286, 10.267], ["Ru", 10.82, 9.016, 10.402], ["Ru", 7.547, 3.684, 10.607], ["Ru", 7.162, 6.297, 10.621], ["Ru", 3.826, 0.927, 10.865], ["Ru", 8.326, 8.665, 10.897], ["Ru", 4.54, 5.96, 11.101], ["Ru", 4.947, 3.298, 11.154], ["Ru", 1.177, 0.576, 11.324], ["Ru", 5.638, 8.32, 11.362], ["Ru", 11.68, 5.561, 11.656], ["Ru", 2.315, 2.947, 11.718], ["Ru", 8.32, 0.186, 11.912], ["Ru", 12.799, 7.928, 11.955], ["Ru", 9.065, 5.204, 12.186], ["Ru", 9.429, 2.572, 12.222], ["Ru", 9.788, 10.196, 12.452], ["Ru", 10.184, 7.574, 12.493], ["Ru", 6.431, 4.814, 12.742], ["Ru", 6.807, 2.19, 12.748], ["Ru", 7.163, 9.81, 13.0], ["Ru", 7.548, 7.193, 13.056], ["Ru", 3.813, 4.45, 13.26], ["Ru", 4.181, 1.842, 13.312], ["Ru", 4.544, 9.453, 13.523], ["Ru", 4.937, 6.824, 13.558], ["Ru", 10.919, 4.074, 13.802], ["Ru", 1.559, 1.469, 13.83], ["Ru", 11.675, 9.075, 14.053], ["Ru", 12.042, 6.46, 14.109], ["Ru", 8.295, 3.718, 14.332], ["Ru", 8.681, 1.106, 14.37], ["Ru", 9.047, 8.707, 14.601], ["Ru", 9.422, 6.087, 14.646], ["Ru", 5.685, 3.35, 14.862], ["Ru", 6.06, 0.729, 14.905], ["Ru", 6.422, 8.336, 15.131], ["Ru", 6.797, 5.725, 15.177], ["Ru", 3.057, 2.98, 15.402], ["Ru", 3.436, 0.363, 15.446], ["Ru", 3.807, 7.969, 15.662], ["Ru", 4.18, 5.353, 15.71], ["Ru", 10.174, 2.617, 15.933], ["Ru", 0.817, -0.001, 15.977], ["Ru", 10.918, 7.598, 16.201], ["Ru", 11.298, 4.984, 16.246], ["Ru", 7.557, 2.24, 16.47], ["Ru", 12.042, 9.973, 16.514]], "upper_crystal": {"fills_the_heights_above_A": 16.627, "vectors_A": [[-9.7382, 0.0, 0.0], [-4.1066, -10.3436, 0.0], [0.7426, 4.988, 0.2679]], "atoms_A": [["Ru", 8.298, 7.232, 16.739], ["Ru", 8.675, 4.616, 16.783]]}}, "notes_on_the_results": {"doubts": ["The host has changed its form, which the added resistance includes. With the guests taken out again, r²SCAN relaxes it to 0.50 eV a repeat above the clean form, where it has 0.734 fΩ m² against the clean form's 0.76."]}, "run_times": ["search for the boundary's low forms, on the learned potentials NEP89, PET-MAD-XS and PET-MAD, 3 runs: 3,691 to 3,740 s each on 32 vCPUs (AMD EPYC, Intel Xeon).", "anneals by molecular dynamics, and relaxations with a learned potential, and not DFT (252 atoms): 558 s on one shared H100.", "r²SCAN relaxation of a form of the boundary, in our DFT code, 11 runs (252 atoms): 19 to 40 s each on one H200.", "r²SCAN single points of the grains' perfect crystals, in our DFT code, 2 runs (2 atoms): 10 to 12 s each on one H200.", "r²SCAN relaxation of the clean boundary, in our DFT code (236 atoms): 16 s on one H200.", "relaxations of the guest in the perfect crystal's holes, on the learned potential PET-MAD (145 atoms): 95 s on 16 vCPUs (Intel Xeon).", "r²SCAN relaxation of the guest in the perfect crystal, in our DFT code, 3 runs (144 to 145 atoms): 184 to 344 s each on 16 vCPUs (AMD EPYC).", "r²SCAN single point of the perfect supercell, in our DFT code (144 atoms): 56 s on 16 vCPUs (AMD EPYC).", "r²SCAN single point of the guest in the perfect crystal, in our DFT code (145 atoms): 90 s on one H200.", "r²SCAN single point of the perfect supercell, in our DFT code (144 atoms): 72 s on one H200.", "PBEsol relaxation of the bulk, in our DFT code (2 atoms): 8 s on 16 vCPUs (AMD EPYC).", "PBEsol single point of the guest in the perfect crystal, in our DFT code (145 atoms): 56 s on one H200.", "PBEsol single point of the perfect supercell, in our DFT code (144 atoms): 40 s on one H200.", "RPBE relaxation of the bulk, in our DFT code (2 atoms): 9 s on 16 vCPUs (AMD EPYC).", "RPBE single point of the guest in the perfect crystal, in our DFT code (145 atoms): 57 s on one H200.", "RPBE single point of the perfect supercell, in our DFT code (144 atoms): 44 s on one H200.", "r²SCAN single point of the bicrystal with its guests, in our DFT code (252 atoms): 102 s on one H200.", "PBEsol single point of the bicrystal with its guests, in our DFT code (252 atoms): 55 s on one H200.", "PBEsol single points of the grains' perfect crystals, in our DFT code (2 atoms): 13 s on one H200.", "RPBE single point of the bicrystal with its guests, in our DFT code (252 atoms): 63 s on one H200.", "RPBE single points of the grains' perfect crystals, in our DFT code (2 atoms): 9 s on one H200.", "r²SCAN single point of the bicrystal, in our DFT code (236 atoms): 90 s on one H200.", "PBEsol single point of the bicrystal, in our DFT code (236 atoms): 50 s on one H200.", "RPBE single point of the bicrystal, in our DFT code (236 atoms): 46 s on one H200.", "r²SCAN transmission in our DFT code, 3 runs (343 to 351 atoms): 297 to 322 s each on one H200.", "PBEsol transmission in our DFT code, 2 runs (343 to 351 atoms): 279 to 297 s each on one H200.", "LAK transmission in our DFT code, 2 runs (343 to 351 atoms): 324 to 337 s each on one H200.", "r²SCAN relaxation of the boundary with its guests taken out again, in our DFT code (236 atoms): 29 s on one H200."]}